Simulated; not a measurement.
{"formula": "Na2Li2SeS", "space_group": "P4mm", "property": "relaxed structure and formation energy", "method": {"name": "r²SCAN", "program": "dft", "known_error": "On compounds other than oxides and halides in our tests, it missed measured formation enthalpies by 0.06 eV per atom and volumes by 1.6% on average. Its competing phases and elements may have used any of our builds. Put on one zero, their energies agreed within 0.13 meV per atom in nine of ten, but about one magnetic run in fifty ended in another state."}, "notes": ["A learned potential took the relaxation's first steps, and DFT finished it. No distortion of lower symmetry was looked for, except any that an order of spins or orbitals brings, so the crystal may be unstable against one.", "The hull is built from a list of measured and predicted phases of these elements, in the same method. Most of those were relaxed by a learned potential and then loosely by DFT, which in a few left the potential's cell as it was.", "A label such as Na1 counts that element's sites, in the structure's order.", "The formation energy is relative to bcc Na, bcc Li, trigonal Se and orthorhombic S₈.", "Our list of phases has no other structure of this formula, so none was compared.", "The gap in r²SCAN is typically 20 to 30% too narrow, by our tests."], "structure": {"cell": {"a": 4.103, "c": 6.654}, "sites": [["Na", "1a", 0, 0, 0], ["Na", "1b", 0.5, 0.5, 0.2984], ["Li", "2c", 0.5, 0, 0.6632], ["Se", "1a", 0, 0, 0.4345], ["S", "1b", 0.5, 0.5, 0.872]], "relaxed_in": "r²SCAN", "before_relaxation": {"source": "a calculated one from the Open Quantum Materials Database", "space_group": "P4mm", "cell": {"a": 4.102, "c": 6.675}, "sites": [["Na", "1a", 0, 0, 0], ["Na", "1b", 0.5, 0.5, 0.2998], ["Li", "2c", 0.5, 0, 0.6632], ["Se", "1a", 0, 0, 0.4328], ["S", "1b", 0.5, 0.5, 0.8706]]}}, "values": {"formation_energy_eV_per_atom": -1.375, "energy_above_hull_meV_per_atom": 13, "cohesive_energy_eV_per_atom": 3.17, "band_gap_eV": 3.44, "gap_is_direct": true, "least_direct_gap_eV": 3.44, "density_g_per_cm3": 2.53, "volume_Å3_per_atom": 18.67, "magnetic_order": "none", "dimensions_of_bonding": 3, "is_polar": true, "nearest_neighbours_Å": {"Li–S": 2.48, "Li–Se": 2.55, "Na–S": 2.84, "Na–Se": 2.89}, "neighbours": {"Na1": "1 Se at 2.89 Å, 4 S at 3.02 Å and 4 Li at 3.04 Å", "Na2": "1 S at 2.84 Å and 4 Se at 3.04 Å [NaSSe₄ square pyramid]", "Li": "2 S at 2.48 Å and 2 Se at 2.55 Å [LiS₂Se₂ tetrahedron]", "Se": "4 Li at 2.55 Å and 5 Na (1 at 2.89 and 4 at 3.04 Å)", "S": "4 Li at 2.48 Å and 5 Na (1 at 2.84 and 4 at 3.02 Å)"}, "shortest_distances_of_other_pairs_Å": {"Li–Li": 2.9, "Na–Na": 3.52}, "lowest_mixture_of_other_formulas": [{"formula": "Li2S", "space_group": "Fm-3m", "share_of_atoms": 0.5, "formation_energy_eV_per_atom": -1.511, "structure_is_from": "the Materials Project"}, {"formula": "Na2Se", "space_group": "Fm-3m", "share_of_atoms": 0.5, "formation_energy_eV_per_atom": -1.266, "structure_is_from": "the Materials Project"}], "energy_above_that_mixture_meV_per_atom": 13}, "notes_on_the_results": {"notes": ["Through its 1 Se and 4 S, Na1 shares edges with 8 Na and 4 Li, and corners with 4 Na (Na–S–Na 147°) and 12 Li. Through its 4 Se and 1 S, Na2 shares edges with 8 Na and 4 Li, and corners with 4 Na (Na–Se–Na 145°) and 12 Li. Through its 2 Se and 2 S, Li shares edges with 4 Na and 4 Li, and corners with 12 Na and 4 Li (Li–Se/S–Li 107 to 112°).", "No moments survive from a start with parallel spins.", "The band gap is direct, at Γ."]}, "run_times": {"relaxation_and_ground_state": ["The learned potential PET-MAD, first guess at the structure, which DFT may not use (6 atoms): 15 s on 4 vCPUs (Intel Xeon).", "r²SCAN single point, 2 runs (6 atoms): 7 s (96 k-points, spin-polarised) and 9 s (384 k-points) on 4 vCPUs (Intel Xeon).", "r²SCAN relaxation (6 atoms, 96 k-points, 5 steps): 8 s on 4 vCPUs (Intel Xeon).", "r²SCAN single point with band energies, 2 runs (6 atoms, 96 k-points): 6 s (bands at 3 k-points) and 9 s (bands at 78 k-points) on 4 vCPUs (Intel Xeon).", "Together these used 3.6 vCPU-minutes."]}}